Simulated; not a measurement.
{"formula": "K4Ge(P2S6)2", "space_group": "C2/c", "property": "relaxed structure and ground state", "method": {"name": "B3LYP", "program": "dft", "in_general": "The crystal is relaxed with density functional theory in a plane-wave PAW code, using B3LYP, a hybrid functional that was fitted to molecules, with a fifth of exact exchange, with spin. DFT starts from a learned potential's guess (PET-MAD or PET-OMat) where that lies near the starting structure, and from the starting structure too where the guess goes far. A few collinear magnetic orders are tried wherever a moment survives, and the relaxation keeps the starting symmetry unless such an order lowers it. All this is at 0 K, for perfectly ordered crystals, without zero-point energy, spin–orbit coupling, a Hubbard U or long-range dispersion forces. Here r²SCAN relaxes each crystal first and searches its magnetic orders. B3LYP then relaxes it again on a coarser k-mesh, and its energy is corrected to the usual mesh by the change that r²SCAN shows between the two. In HSE06, where we tested it, that leaves an error of about 2 meV per atom in an insulator, and up to 20 in a metal. Where both functionals give a crystal no moments and a gap of over 0.15 eV, and r²SCAN shows that the coarser mesh displaces its structure, that is corrected in the same way."}, "structure": {"cell": {"a": 13.702, "b": 8.331, "c": 24.596, "beta": 104.44}, "sites": [["K", "8f", 0.1187, 0.0625, 0.1783], ["K", "8f", 0.2382, 0.4841, 0.5402], ["Ge", "4e", 0, 0.5212, 0.25], ["P", "8f", 0.1086, 0.3293, 0.876], ["P", "8f", 0.1506, 0.4032, 0.3774], ["S", "8f", 0.056, 0.2696, 0.4069], ["S", "8f", 0.0407, 0.3437, 0.6801], ["S", "8f", 0.0886, 0.2657, 0.9498], ["S", "8f", 0.1367, 0.369, 0.2875], ["S", "8f", 0.2001, 0.1999, 0.8415], ["S", "8f", 0.2034, 0.1193, 0.5848]], "relaxed_in": "B3LYP", "starting_structure": "a measured one from the Crystallography Open Database", "before_relaxation": {"space_group": "C2/c", "cell": {"a": 12.169, "b": 7.838, "c": 23.185, "beta": 100.19}, "sites": [["K", "8f", 0.0974, 0.0821, 0.1841], ["K", "8f", 0.1862, 0.4786, 0.5458], ["Ge", "4e", 0, 0.5367, 0.25], ["P", "8f", 0.0955, 0.2906, 0.874], ["P", "8f", 0.1473, 0.4357, 0.3834], ["S", "8f", 0.0406, 0.3019, 0.4192], ["S", "8f", 0.0655, 0.3275, 0.6797], ["S", "8f", 0.0764, 0.2097, 0.9511], ["S", "8f", 0.1413, 0.3722, 0.2922], ["S", "8f", 0.1899, 0.159, 0.8285], ["S", "8f", 0.1951, 0.0711, 0.5783]]}}, "values": {"volume_Å3_per_atom": 32.37, "density_g_per_cm3": 1.8, "formation_energy_eV_per_atom": -0.756, "band_gap_eV": 3.7, "least_direct_gap_eV": 3.76, "magnetic_order": "none"}, "measured": ["Measured at an unlisted temperature: a = 12.169 Å, b = 7.838 Å, c = 23.185 Å and β = 100.19° (Morris et al., Journal of the American Chemical Society, 2012; COD 4119038). The relaxed volume is 24.9% larger. In the measured cell, the relaxed fractional coordinates put the farthest atom 0.67 Å from its measured place. One P atom's nearest P in the measured crystal lies at 2.24 Å, and in the relaxed one those two lie 2.30 Å apart. Either the calculation or the measurement may be at fault, since published coordinates are often much less sure than the cell."], "notes_on_the_results": {"notes": ["Relaxed K₄Ge(P₂S₆)₂: space group C2/c, 42 atoms in the primitive cell, 32.37 Å³ per atom, 1.80 g/cm³", "Neighbours: K1 has 6 S at 3.20 to 3.67 Å. K2 has 6 S at 3.30 to 3.50 Å [1 more S at 4.01 Å]. Ge has 4 S (2 at 2.24 and 2 at 2.26 Å) [GeS₄ tetrahedron, angles 105 to 120°]. P1 and P2 have 3 S at 1.98 to 2.19 Å and 1 P at 2.30 Å. S1, S3 and S5 have 1 P at 1.98 to 2.00 Å and 2 K at 3.25 to 3.50 Å. S2 has 1 P at 2.17 Å, 1 Ge at 2.24 Å (P–S–Ge 98°) and 1 K at 3.55 Å. S4 has 1 P at 2.19 Å, 1 Ge at 2.26 Å (P–S–Ge 101°) and 2 K at 3.62 and 3.67 Å. S6 has 1 P at 1.99 Å and 3 K (1 at 3.20, 1 at 3.31 and 1 at 3.47 Å). The shortest K–P distance is 3.84 Å.", "Formation energy: −0.756 eV per atom, from bcc K (space group Im-3m), Ge (space group Fd-3m), black P (space group Cmce; measured enthalpies usually start from red P or else from white P, which lies higher) and orthorhombic S₈ (space group Fddd).", "Magnetism: no moments.", "r²SCAN had relaxed the crystal to 26.76 Å³ per atom.", "Band gap (B3LYP): 3.70 eV, indirect, from the zone-boundary point k = (0.5, 0.5, 0) to a point near k = (0, 0.19, 0). The least direct gap is 3.76 eV, at a point near k = (0, 0.29, 0). On this structure r²SCAN's gap is 2.71 eV, from a point near k = (0.71, 0.35, −0.35) to a point near k = (0, 0.19, 0), and its least direct gap is 2.76 eV. Here k is in the reciprocal axes of the conventional cell."]}, "run_times": {"this_calculation": ["The learned potential PET-MAD, first guess at the structure, which DFT may not use (42 atoms): 14 s on 4 vCPUs (AMD EPYC).", "r²SCAN single point, 4 runs (42 atoms): from 13 s (36 k-points) to 40 s (9 k-points) on 16 vCPUs, summing to 89 s.", "r²SCAN relaxation (42 atoms, 12 k-points, 6 steps): 21 s on 16 vCPUs (AMD EPYC).", "B3LYP relaxation, 2 runs (42 atoms, 9 k-points): 3.4 min (2 steps) and 5.3 min (13 steps) on 32 vCPUs.", "r²SCAN single point with band energies, 3 runs (42 atoms, 9 k-points): from 38 s (bands at 15 k-points) to 2.4 min (bands at 39 k-points) on 16 vCPUs (Intel Xeon), summing to 4.8 min.", "B3LYP single point with band energies (42 atoms, 4 k-points, bands at 3 k-points): 61 s on 32 vCPUs (AMD EPYC).", "Together these used 7.0 vCPU-hours."]}}